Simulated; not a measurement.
{"series": "Al(CH3)ClF* → Al(CH3)F* + Cl*, on the clean faces of conductors", "what_changes": "the face", "about": "These values are gathered from the members' own records, and the series may have further members that aren't given here. A pair of members is compared in the methods that have both. The methods disagree on it if two put it in opposite orders, each by more than any stated margin, and it's otherwise too close to tell if one is within that margin. Signs are counted likewise. A percentage is null where the mean size is within the margin. Agreement between methods doesn't show that they're right.", "quantities": [{"quantity": "the reaction's energy, in eV", "methods_and_checks": ["Plane-wave PAW DFT. rev-vdW-DF2 made the structures and vibrations, from starts that learned potentials proposed, and r²SCAN+rVV10, optB88-vdW and RPBE are single points on those structures. optB88-vdW is close kin to rev-vdW-DF2, so their agreement shows little, and RPBE has no dispersion, so it binds large fragments too weakly. A star marks what is adsorbed. Each fragment is alone in its cell on a clean face, where a film that grows is crowded and rough. Energies are electronic, with no zero-point energy unless they say so. Against 9 binding energies of H, O and small molecules on Ru, Rh and Ir, derived from measurements, the mean absolute error was 0.33 eV (29% of the mean size) in rev-vdW-DF2, 0.49 (43%) in r²SCAN+rVV10, 0.33 (29%) in optB88-vdW and 0.29 (25%) in RPBE. In rev-vdW-DF2, all of them were too strong. RPBE's error is mostly that of NH₃ and two alkanes, which it binds too weakly or not at all. In rev-vdW-DF2, 7 differences between them of over 0.2 eV (0.61 on average) were 25% off, and 100% had the right sign. So rev-vdW-DF2 missed our pass mark (0.2 eV and 25%, with differences under 50% off and 85% right in sign). Trends between faces are barely tested. No measured case had a halogen, a precursor or a large ligand, or was on Mo or a compound. In all 26 whole reactions that were checked against tabulated enthalpies (of metal halides, carbonyls and RuO₄), all four methods put the way from the gaseous precursor to the film too far uphill, by a mean 1.6 to 1.9 eV a molecule (47% to 57% of the mean size). Their spread doesn't show this error, and how it's shared among the steps is unknown."], "members": [{"member": "Al₃Ta(110)", "rev-vdW-DF2": 0.5, "r²SCAN+rVV10": 0.57, "optB88-vdW": 0.52, "RPBE": 0.42}, {"member": "Al₃Ti(110)", "rev-vdW-DF2": 0.25, "r²SCAN+rVV10": 0.26, "optB88-vdW": 0.26, "RPBE": 0.18}, {"member": "D0₂₃-ZrAl₃(110)", "rev-vdW-DF2": 0.03, "r²SCAN+rVV10": 0.07, "optB88-vdW": 0.07, "RPBE": -0.03}, {"member": "IrAl(110)", "rev-vdW-DF2": 0.07, "r²SCAN+rVV10": 0.08, "optB88-vdW": 0.12, "RPBE": 0.09}, {"member": "RhAl(110)", "rev-vdW-DF2": -0.05, "r²SCAN+rVV10": -0.08, "optB88-vdW": 0.0, "RPBE": -0.01}, {"member": "RuAl(100)", "rev-vdW-DF2": 0.57, "r²SCAN+rVV10": 0.73, "optB88-vdW": 0.54, "RPBE": 0.42}, {"member": "RuAl(110)", "rev-vdW-DF2": 0.01, "r²SCAN+rVV10": -0.07, "optB88-vdW": 0.14, "RPBE": 0.13}, {"member": "γ-TiAl(110)", "rev-vdW-DF2": 0.22, "r²SCAN+rVV10": 0.27, "optB88-vdW": 0.24, "RPBE": 0.2}], "agreement": {"margin": 0.05, "all methods but RPBE": {"on_each_member's_sign": {"agree": 5, "disagree": 1, "too_close_to_tell": 2}, "on_each_pair's_order": {"agree": 22, "disagree": 1, "too_close_to_tell": 5}}, "all methods": {"on_each_member's_sign": {"agree": 5, "disagree": 1, "too_close_to_tell": 2}, "on_each_pair's_order": {"agree": 20, "disagree": 1, "too_close_to_tell": 7}}, "r²SCAN+rVV10 against rev-vdW-DF2": {"on_each_member's_sign": {"agree": 5, "disagree": 0, "too_close_to_tell": 3}, "on_each_pair's_order": {"agree": 24, "disagree": 0, "too_close_to_tell": 4}, "mean_difference": 0.0288, "mean_absolute_difference_as_percent_of_the_mean_size": 26.5, "mean_absolute_difference_in_changes_between_members_as_percent_of_their_mean_size": 30.7}, "optB88-vdW against rev-vdW-DF2": {"on_each_member's_sign": {"agree": 5, "disagree": 0, "too_close_to_tell": 3}, "on_each_pair's_order": {"agree": 23, "disagree": 0, "too_close_to_tell": 5}, "mean_difference": 0.0363, "mean_absolute_difference_as_percent_of_the_mean_size": 20.6, "mean_absolute_difference_in_changes_between_members_as_percent_of_their_mean_size": 18.8}, "RPBE against rev-vdW-DF2": {"on_each_member's_sign": {"agree": 5, "disagree": 0, "too_close_to_tell": 3}, "on_each_pair's_order": {"agree": 21, "disagree": 0, "too_close_to_tell": 7}, "mean_difference": -0.025, "mean_absolute_difference_as_percent_of_the_mean_size": 32.9, "mean_absolute_difference_in_changes_between_members_as_percent_of_their_mean_size": 36.8}}}, {"quantity": "the barrier, as the rise from the reactants to the highest of them, the top and the products, in eV", "methods_and_checks": ["Plane-wave PAW DFT. rev-vdW-DF2 made the structures and vibrations, from starts that learned potentials proposed, and r²SCAN+rVV10, optB88-vdW and RPBE are single points on those structures. optB88-vdW is close kin to rev-vdW-DF2, so their agreement shows little, and RPBE has no dispersion, so it binds large fragments too weakly. A star marks what is adsorbed. Each fragment is alone in its cell on a clean face, where a film that grows is crowded and rough. Energies are electronic, with no zero-point energy unless they say so. Against 15 barriers of small molecules on Ru, Rh, Ir and NiAl, derived from measurements (three are those of functionals that match molecular beams, one of them RPBE), the mean absolute error was 0.41 eV (46% of the mean size) in rev-vdW-DF2, 0.50 (55%) in r²SCAN+rVV10, 0.35 (39%) in optB88-vdW and 0.16 (18%) in RPBE. On average rev-vdW-DF2 put the 7 from the gas 0.56 eV (77%) too low, the 5 splittings on the surface 0.29 eV (31%) too low and the 3 recombinations 0.28 eV (22%) too high. In rev-vdW-DF2, 29 differences between them of over 0.2 eV (0.87 on average) were 58% off, and 86% had the right sign. So rev-vdW-DF2 missed our pass mark (0.2 eV and 25%, with differences under 50% off and 85% right in sign). RPBE met it. Trends between faces are barely tested. No measured case had a halogen, a precursor or a large ligand, or was on Mo or a silicide. In all 26 whole reactions that were checked against tabulated enthalpies (of metal halides, carbonyls and RuO₄), all four methods put the way from the gaseous precursor to the film too far uphill, by a mean 1.6 to 1.9 eV a molecule (47% to 57% of the mean size). Their spread doesn't show this error, and how it's shared among the steps is unknown."], "members": [{"member": "Al₃Ta(110)", "rev-vdW-DF2": 0.54, "r²SCAN+rVV10": 0.6, "optB88-vdW": 0.54, "RPBE": 0.53}, {"member": "Al₃Ti(110)", "rev-vdW-DF2": 0.25, "r²SCAN+rVV10": 0.27, "optB88-vdW": 0.26, "RPBE": 0.22}, {"member": "D0₂₃-ZrAl₃(110)", "rev-vdW-DF2": 0.14, "r²SCAN+rVV10": 0.18, "optB88-vdW": 0.15, "RPBE": 0.13}, {"member": "IrAl(110)", "rev-vdW-DF2": 0.33, "r²SCAN+rVV10": 0.3, "optB88-vdW": 0.36, "RPBE": 0.39}, {"member": "RhAl(110)", "rev-vdW-DF2": 0.18, "r²SCAN+rVV10": 0.16, "optB88-vdW": 0.19, "RPBE": 0.2}, {"member": "RuAl(100)", "rev-vdW-DF2": 0.59, "r²SCAN+rVV10": 0.75, "optB88-vdW": 0.56, "RPBE": 0.51}, {"member": "RuAl(110)", "rev-vdW-DF2": 0.11, "r²SCAN+rVV10": 0.13, "optB88-vdW": 0.14, "RPBE": 0.14}, {"member": "γ-TiAl(110)", "rev-vdW-DF2": 0.25, "r²SCAN+rVV10": 0.3, "optB88-vdW": 0.26, "RPBE": 0.26}], "agreement": {"margin": 0.05, "all methods but RPBE": {"on_each_member's_sign": {"agree": 8, "disagree": 0}, "on_each_pair's_order": {"agree": 21, "disagree": 0, "too_close_to_tell": 7}}, "all methods": {"on_each_member's_sign": {"agree": 8, "disagree": 0}, "on_each_pair's_order": {"agree": 20, "disagree": 0, "too_close_to_tell": 8}}, "r²SCAN+rVV10 against rev-vdW-DF2": {"on_each_member's_sign": {"agree": 8, "disagree": 0}, "on_each_pair's_order": {"agree": 21, "disagree": 0, "too_close_to_tell": 7}, "mean_difference": 0.0375, "mean_absolute_difference_as_percent_of_the_mean_size": 16.7, "mean_absolute_difference_in_changes_between_members_as_percent_of_their_mean_size": 31.7}, "optB88-vdW against rev-vdW-DF2": {"on_each_member's_sign": {"agree": 8, "disagree": 0}, "on_each_pair's_order": {"agree": 23, "disagree": 0, "too_close_to_tell": 5}, "mean_difference": 0.00875, "mean_absolute_difference_as_percent_of_the_mean_size": 5.4, "mean_absolute_difference_in_changes_between_members_as_percent_of_their_mean_size": 9.8}, "RPBE against rev-vdW-DF2": {"on_each_member's_sign": {"agree": 8, "disagree": 0}, "on_each_pair's_order": {"agree": 23, "disagree": 0, "too_close_to_tell": 5}, "mean_difference": -0.00125, "mean_absolute_difference_as_percent_of_the_mean_size": 10.5, "mean_absolute_difference_in_changes_between_members_as_percent_of_their_mean_size": 23.9}}}]}